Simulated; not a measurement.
{"formula": "AgCoIrF6", "space_group": "P-31c", "property": "magnetic ground state among collinear orders", "method": {"name": "r²SCAN+U (U = 2.3 eV on Co)", "program": "dft", "known_error": "On oxides and halides with a U in our tests, it told rightly whether a magnet has a net moment or is an antiferromagnet in 158 of 184, missed measured ordered moments by 0.3 μB on average, and gave an order to 10 of 11 that really have none. Its competing phases and elements may have used any of our builds. Put on one zero, their energies agreed within 0.13 meV per atom in nine of ten, but about one magnetic run in fifty ended in another state."}, "notes": ["The moments are spins alone, and a site's is that within a sphere whose radius is about 0.4 of its atom's shortest bond.", "The values with spin–orbit coupling rest on a further run, with no atom moved and the spins started along c. All the others leave it out.", "In our tests on five chlorides and bromides, the gap in r²SCAN with a U was up to 1.5 eV too narrow. We have tested no fluoride, whose gap may be several eV too narrow.", "With spin–orbit coupling a gap in r²SCAN+U is usually too narrow, so it needn't be nearer the real one than the gap without."], "caution": "Some of these results are doubtful; see the notes after them.", "values": {"magnetic_order": "antiferromagnetic", "kind_of_order_is_decided_in_this_method": false, "net_moment_μB_per_formula_unit": 0.0, "site_moments_μB": {"Co": [2.65, -2.65]}, "with_spin_orbit": {"sizes_of_spin_moments_μB": {"Co": 2.65}}, "without_it_on_the_same_k_points": {"sizes_of_spin_moments_μB": {"Co": 2.65}}, "list_of_orders": [{"order": "spins opposed in 2/3 of the Co–Co pairs at 5.43 Å and 2/3 at 5.95 Å", "energy_meV_per_magnetic_atom": -0.2}, {"order": "spins opposed in 2/3 of the Co–Co pairs at 5.43 Å and half at 5.95 Å", "energy_meV_per_magnetic_atom": -0.1}, {"order": "the ground state's order (spins opposed in none of the Co–Co pairs at 5.43 Å and all at 5.95 Å)", "energy_meV_per_magnetic_atom": -0.1}, {"order": "spins opposed in 2/3 of the Co–Co pairs at 5.43 Å and 1/3 at 5.95 Å", "energy_meV_per_magnetic_atom": -0.1}, {"order": "parallel spins", "energy_meV_per_magnetic_atom": 0}]}, "structure": {"cell": {"a": 5.429, "c": 10.118}, "sites": [["Ag", "2b", 0, 0, 0], ["Co", "2c", "1/3", "2/3", 0.25], ["Ir", "2d", "2/3", "1/3", 0.25], ["F", "12i", 0.005, 0.3572, 0.6478]], "relaxed_in": "r²SCAN+U (U = 2.3 eV on Co)", "starting_structure": "a calculated one from the Alexandria database"}, "ground_state": {"method": "r²SCAN+U", "program": "dft", "energy_above_hull_meV_per_atom": 53}, "notes_on_the_results": {"notes": ["By their coarse meshes of k-points, the list's energies can be several meV off.", "The lowest orders that were compared lie within 1 meV per magnetic atom of each other, so in this method the crystal would order only below about 10 K, if at all, unless other pairs of spins couple more strongly.", "The magnetic order is undecided, since the lowest states are too close to rank with confidence. One of them has a net moment of 3.0 μB per formula unit, and the values are for another. Spins are parallel out to 5.43 Å, and opposed in all of the Co–Co pairs at 5.95 Å and in all at 8.06 Å. The spins form alternating (001) layers, 5.1 Å apart.", "This is the lowest state found from seven collinear starts. The list's distances and energies, per Co, are from rougher runs with fewer k-points, on the structure relaxed from parallel spins. With the full k-points, and relaxed only where that promised a gain, this state lies 0.1 meV per Co below parallel spins. Relaxing this order promised next to no gain, so its structure is the one to which the parallel start relaxed. The gap depends on the order: in r²SCAN+U and on the same k-points, another state, with a net moment of 3.0 μB per formula unit, has a gap that is 0.07 eV narrower. The list leaves out further states, from −0.1 up.", "The electrons with a U may settle in several states, and this is the lowest that a search found in this cell."]}}